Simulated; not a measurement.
{"formula": "AlSb", "space_group": "F-43m", "property": "a calculation that gave no result", "of": "relaxed structure and ground state", "method": {"name": "B3LYP", "program": "dft", "in_general": "The crystal is relaxed with density functional theory in a plane-wave PAW code, using B3LYP, a hybrid functional that was fitted to molecules, with a fifth of exact exchange, with spin. DFT starts from a learned potential's guess (PET-MAD or PET-OMat) where that lies near the starting structure, and from the starting structure too where the guess goes far. A few collinear magnetic orders are tried wherever a moment survives, and the relaxation keeps the starting symmetry unless such an order lowers it. All this is at 0 K, for perfectly ordered crystals, without zero-point energy, spin–orbit coupling, a Hubbard U or long-range dispersion forces. Here r²SCAN relaxes each crystal first and searches its magnetic orders. B3LYP then relaxes it again on a coarser k-mesh, and its energy is corrected to the usual mesh by the change that r²SCAN shows between the two. In HSE06, where we tested it, that leaves an error of about 2 meV per atom in an insulator, and up to 20 in a metal. Where both functionals give a crystal no moments and a gap of over 0.15 eV, and r²SCAN shows that the coarser mesh displaces its structure, that is corrected in the same way."}, "notes": ["Its times may leave out other runs that it had begun."], "structure": {"relaxed_in": null, "starting_structure": "a measured one from the Crystallography Open Database", "before_relaxation": {"space_group": "F-43m", "cell": {"a": 6.126}, "sites": [["Al", "4a", 0, 0, 0], ["Sb", "4c", 0.25, 0.25, 0.25]]}}, "notes_on_the_results": {"notes": ["Elemental Sb couldn't be calculated in B3LYP, for the formation energy, and our set-up then gave none of the crystal's values."]}}